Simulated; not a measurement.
{"formula": "Ra3Rh2H12", "space_group": "P-3m1", "property": "spin–orbit splittings at the band edges", "method": {"name": "r²SCAN with spin–orbit coupling", "program": "dft", "known_error": "In our tests on 11 semiconductors with no atom heavier than tellurium, r²SCAN's split-off energies were typically 5% under the measured ones (in Carrier and Wei, arXiv:cond-mat/0403409), while its gaps are usually too narrow, and its spin splittings have had only one test against measurement (Sakano et al., arXiv:1205.3005)."}, "notes": ["The bands, and so the gap, were made self-consistent with spin–orbit coupling, with no atom moved.", "The crystal has an inversion, which with time reversal keeps every level twofold, so no band's spins are split.", "The remaining notes are on the crystal's structure and ground state.", "Nearly all the compounds of Ra from which the hull is built are copies of like elements' compounds, so a missing competing phase is likelier than usual.", "The gap in r²SCAN is typically 20 to 30% too narrow, by our tests."], "structure": {"cell": {"a": 5.624, "c": 9.066}, "sites": [["Ra", "1a", 0, 0, 0], ["Ra", "2d", "1/3", "2/3", 0.3591], ["Rh", "2d", "1/3", "2/3", 0.7616], ["H", "6i", 0.1907, 0.8093, 0.6574], ["H", "6i", 0.4681, 0.5319, 0.8706]], "relaxed_in": "r²SCAN", "starting_structure": "a guess, made by putting other elements into another crystal's structure, with its cell estimated from like compounds, by learned potentials and a fit to DFT's volumes"}, "values": {"r²SCAN_gap_without_the_coupling_eV": 3.25, "r²SCAN_gap_with_the_coupling_eV": 3.2, "valence_top_at": "H", "conduction_bottom_at": "K", "valence_spin_splitting_meV": 0, "valence_spin_splitting_coefficient_α_eV_Å": 0, "conduction_spin_splitting_meV": 0, "conduction_spin_splitting_coefficient_α_eV_Å": 0}, "ground_state": {"method": "r²SCAN", "program": "dft", "energy_above_hull_meV_per_atom": 0, "magnetic_order": "none"}, "notes_on_the_results": {"notes": ["Without the coupling, neither edge is a threefold level that lies clear of the other bands, so no split-off energy is given."]}, "run_times": {"this_property": ["r²SCAN+SOC single point with band energies (17 atoms, 48 k-points, with a search for the band edges over many further k-points): 88 s on 16 vCPUs (Intel Xeon)."]}}